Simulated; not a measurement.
{"formula": "AgCdAsO4", "space_group": "Fdd2", "property": "relaxed structure and formation energy", "method": {"name": "r²SCAN", "program": "dft", "known_error": "On oxides and halides in our tests, it missed measured formation enthalpies by 0.07 eV per atom and volumes by 1% on average. Its competing phases and elements may have used any of our builds. Put on one zero, their energies agreed within 0.13 meV per atom in nine of ten, but about one magnetic run in fifty ended in another state."}, "notes": ["A learned potential took the relaxation's first steps, and DFT finished it. No distortion of lower symmetry was looked for, except any that an order of spins or orbitals brings, so the crystal may be unstable against one.", "The hull is built from a list of measured and predicted phases of these elements, in the same method. Most of those were relaxed by a learned potential and then loosely by DFT, which in a few left the potential's cell as it was.", "In our tests the cohesive energies of 22 transition metals missed by 0.4 eV per atom on average, and a compound carries its elements' errors in proportion.", "A label such as O1 counts that element's sites, in the structure's order.", "The formation energy is relative to fcc Ag, hcp Cd, black As (not its usual form) and O₂ molecules.", "Our list of phases has no other structure of this formula, so none was compared.", "r²SCAN puts Cu's and Ag's filled d levels too high, so such a compound's gap is typically 0.8 to 1.5 eV too narrow, and can close."], "structure": {"cell": {"a": 6.067, "b": 12.441, "c": 10.112}, "sites": [["Ag", "8a", 0, 0, 0], ["Cd", "8a", 0, 0, 0.3588], ["As", "8a", 0, 0, 0.6712], ["O", "16b", 0.0687, 0.1834, 0.0181], ["O", "16b", 0.1226, 0.3341, 0.8123]], "relaxed_in": "r²SCAN", "before_relaxation": {"source": "a calculated one, made by putting other elements into a structure from the Materials Project or the Crystallography Open Database and relaxing it with the learned potential PET-OMat", "space_group": "Fdd2", "cell": {"a": 6.129, "b": 12.582, "c": 10.455}, "sites": [["Ag", "8a", 0, 0, 0], ["Cd", "8a", 0, 0, 0.367], ["As", "8a", 0, 0, 0.6769], ["O", "16b", 0.0684, 0.1817, 0.0227], ["O", "16b", 0.12, 0.3339, 0.8186]]}}, "values": {"formation_energy_eV_per_atom": -1.186, "energy_above_hull_meV_per_atom": 0, "cohesive_energy_eV_per_atom": 3.78, "band_gap_eV": 0.92, "gap_is_direct": false, "least_direct_gap_eV": 1.09, "density_g_per_cm3": 6.25, "volume_Å3_per_atom": 13.63, "magnetic_order": "none", "dimensions_of_bonding": 3, "is_polar": true, "nearest_neighbours_Å": {"As–O": 1.69, "Cd–O": 2.24, "Ag–O": 2.33}, "neighbours": {"Ag": "6 O (2 at 2.33, 2 at 2.57 and 2 at 2.72 Å)", "Cd": "6 O (2 at 2.24, 2 at 2.29 and 2 at 2.43 Å) [distorted CdO₆ trigonal prism]", "As": "4 O (2 at 1.69 and 2 at 1.70 Å) [AsO₄ tetrahedron, angles 99 to 112°]", "O1": "1 As at 1.69 Å, 1 Cd at 2.29 Å and 2 Ag at 2.33 and 2.72 Å", "O2": "1 As at 1.70 Å, 2 Cd at 2.24 and 2.43 Å and 1 Ag at 2.57 Å"}, "shortest_distances_of_other_pairs_Å": {"Ag–Cd": 3.35}, "lowest_mixture_of_other_formulas": [{"formula": "Cd3(AsO4)2", "space_group": "P2_1/c", "share_of_atoms": 0.619, "formation_energy_eV_per_atom": -1.429, "structure_is_from": "the Materials Project"}, {"formula": "Ag3AsO4", "space_group": "C2/c", "share_of_atoms": 0.381, "formation_energy_eV_per_atom": -0.757, "structure_is_by_analogy": true}], "energy_above_that_mixture_meV_per_atom": -13}, "notes_on_the_results": {"notes": ["Through its 6 O, Ag shares edges with 4 Cd and 1 As, and corners with 4 Ag (Ag–O–Ag 116°) and 4 As. Through its 6 O, Cd shares edges with 4 Ag and 1 As, and corners with 4 Cd (Cd–O–Cd 133°) and 4 As. Through its 4 O, As shares edges with 1 Ag and 1 Cd, and corners with 4 Ag and 4 Cd.", "The relaxed crystal is itself among the listed phases, one built by analogy with a form of AgHgAsO₄.", "No lower state came from starting with parallel or opposed spins.", "The band gap is indirect, from a point near k = (0.59, 0.47, 0.02) to Γ. The least direct gap lies at Γ. Here k is in the reciprocal axes of the conventional cell."]}, "run_times": {"relaxation_and_ground_state": ["r²SCAN single point, 5 runs (14 atoms): from 12 s (63 k-points, light settings) to 31 s (256 k-points) on 4 vCPUs (Intel Xeon), summing to 1.9 min.", "r²SCAN relaxation (14 atoms, 5×5×5 k-mesh, 6 steps): 13 s on 16 vCPUs (AMD EPYC).", "r²SCAN single point with band energies (14 atoms, 108 k-points, bands at 115 k-points): 16 s on 16 vCPUs (AMD EPYC).", "r²SCAN single point with band energies (14 atoms, 108 k-points, bands at 19 k-points): 28 s on 4 vCPUs (AMD EPYC).", "Together these used 17 vCPU-minutes."]}}